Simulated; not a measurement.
{"material": "amorphous Hf₂Y₂O₇ on AlGaAs₂", "family": "amorphous insulators on silicon, germanium and other cubic channels", "design": {"channel": "AlGaAs2", "host": "Hf", "guest": "Y", "share": 0.5, "nitrogen": 0}, "what": "one periodic stack of amorphous Hf₂Y₂O₇ and AlGaAs₂(001), with two interfaces", "formula": "Al24Ga24Hf22Y22As40O89", "method": "A stack is periodic, with two abrupt interfaces on AlGaAs₂(001), and has no native oxide, interlayer, hydrogen or fixed charge. Both of the channel's faces end in Al and Ga. The insulator has just enough extra anions to take the electrons of the faces' cut bonds. The channel is an unstrained, ordered cell of eight atoms, and not a random alloy. The insulator was melted and quenched between the faces by the learned potential PET-MAD, with every mass set to 25 u, under restraints that keep the channel whole, its back bonds free of anions, the anions apart and the film unpolarised. Then r²SCAN relaxed it for up to about eight steps at one k-point, with the channel's inner planes held, and lined up the two sides by the potentials at their atoms. The insulator's edges are medians over 6 cells of the glass alone, which PET-MAD quenched and r²SCAN relaxed. They are from PBE0 with 1/ε∞ of exact exchange, in one snapshot of PET-MAD's zero-point and 300 K vibrations. The channel's edges are HSE06's at r²SCAN's lattice, with the valence edge raised as spin–orbit coupling raises r²SCAN's. The code is our DFT code, but for the channel's lattice and spin–orbit shift and the glass's ε∞, which are VASP's.", "check_against_measurements": {"summary": "This method failed its check, against internal photoemission from one group on 12 channels and photoemission from seven groups on silicon. Between channels, a change in the insulator's conduction edge over the channel's valence edge was 0.68 eV off (root mean square), where 0.5 was allowed and predicting no change gives 0.70. A change of insulator was 0.69 eV off for electrons, against 0.64, and 0.87 for holes, against 0.92. Without silica, both were about twice as far off as predicting no change. Against internal photoemission, the conduction edges of insulators other than silica lay 0.5 eV too low on silicon, on average, and 0.5 eV too high on germanium. Barriers for holes were 0.7 eV too high on average, and Al₂O₃'s and HfO₂'s on silicon 0.9 to 2.3 eV too high. Nine of the alloy channels weren't compared, SiGe among them. The channel's gap, which the barrier for electrons subtracts, is unchecked, as are the density, the permittivity and the bonds.", "properties": {}}, "caveats": ["The potential feels no long-range field, and it sets where the ions near the interface end up, and so the interface's dipole. Melting eight pairs again in r²SCAN moved their mean barriers by up to 0.7 eV, and the standard errors leave that out.", "A stack has a gap if r²SCAN gives it over 0.3 eV at its one k-point. The others are averaged in, and the mean is unsound if they are the majority.", "By our own rule, a cell is partly crystallised if its cations' strongest Bragg peak is over half a perfect crystal's. Glassy ones have 0.15 to 0.4 of it, and some lie between.", "The hybrid's gaps of these glasses can miss those of real films by about 2 eV either way. Silica's is 9.9 eV against a measured 8.9 (Afanas'ev and Stesmans, 2000)."], "this_stack": {"electron_barrier_ev": 1.126, "hole_barrier_ev": 3.323, "r2scan_gap_at_one_k_point_ev": 2.005}, "mean_of_all_stacks": {"electron_barrier_ev": 1.375, "hole_barrier_ev": 3.074, "percent_with_a_gap": 100.0}, "partly_crystallised": false, "strongest_bragg_peak_of_the_cations": 0.286, "mean_atom_of_the_channel_faces": {"bonds_to_insulator_anions": 2.062, "bonds_to_insulator_cations": 0.0, "bonds_along_the_face": 0.0, "share_with_under_four_bonds": 0.0}, "largest_force_left_ev_angstrom": 0.092, "quench_ps": 13.8, "structure_from_learned_potential": {"lattice_angstrom": [[11.347, 0.0, 0.0], [0.0, 11.347, 0.0], [0.0, 0.0, 30.767]], "sites_fractional": [["Al", 0.0228, 0.0147, 0.463], ["Ga", 0.2192, 0.2365, 0.46], ["Al", 0.9776, 0.4773, 0.4728], ["Ga", 0.2911, 0.7331, 0.4599], ["Al", 0.4826, 0.9566, 0.4729], ["Ga", 0.7906, 0.2614, 0.4614], ["Al", 0.5384, 0.5195, 0.4586], ["Ga", 0.7329, 0.7395, 0.4649], ["As", 0.1184, 0.3859, 0.4158], ["As", 0.3801, 0.1191, 0.4253], ["As", 0.1387, 0.864, 0.4216], ["As", 0.3974, 0.6154, 0.4079], ["As", 0.6455, 0.3729, 0.4166], ["As", 0.8868, 0.1197, 0.4134], ["As", 0.6261, 0.8805, 0.4171], ["As", 0.8792, 0.6245, 0.422], ["Al", 0.0035, 0.255, 0.3688], ["Ga", 0.2545, 0.9993, 0.3727], ["Al", 0.0043, 0.7514, 0.3724], ["Ga", 0.2511, 0.4992, 0.3689], ["Al", 0.5028, 0.2485, 0.3732], ["Ga", 0.7518, 0.002, 0.3694], ["Al", 0.5087, 0.7561, 0.3673], ["Ga", 0.7553, 0.5044, 0.3693], ["As", 0.1246, 0.125, 0.3227], ["As", 0.3754, 0.375, 0.3227], ["As", 0.1246, 0.625, 0.3227], ["As", 0.3754, 0.875, 0.3227], ["As", 0.6246, 0.125, 0.3227], ["As", 0.8754, 0.375, 0.3227], ["As", 0.6246, 0.625, 0.3227], ["As", 0.8754, 0.875, 0.3227], ["Al", 0.0, 0.0, 0.2766], ["Ga", 0.25, 0.25, 0.2766], ["Al", 0.0, 0.5, 0.2766], ["Ga", 0.25, 0.75, 0.2766], ["Al", 0.5, 0.0, 0.2766], ["Ga", 0.75, 0.25, 0.2766], ["Al", 0.5, 0.5, 0.2766], ["Ga", 0.75, 0.75, 0.2766], ["As", 0.1246, 0.375, 0.2305], ["As", 0.3754, 0.125, 0.2305], ["As", 0.1246, 0.875, 0.2305], ["As", 0.3754, 0.625, 0.2305], ["As", 0.6246, 0.375, 0.2305], ["As", 0.8754, 0.125, 0.2305], ["As", 0.6246, 0.875, 0.2305], ["As", 0.8754, 0.625, 0.2305], ["Al", 0.0, 0.25, 0.1844], ["Ga", 0.25, 0.0, 0.1844], ["Al", 0.0, 0.75, 0.1844], ["Ga", 0.25, 0.5, 0.1844], ["Al", 0.5, 0.25, 0.1844], ["Ga", 0.75, 0.0, 0.1844], ["Al", 0.5, 0.75, 0.1844], ["Ga", 0.75, 0.5, 0.1844], ["As", 0.1246, 0.125, 0.1383], ["As", 0.3754, 0.375, 0.1383], ["As", 0.1246, 0.625, 0.1383], ["As", 0.3754, 0.875, 0.1383], ["As", 0.6246, 0.125, 0.1383], ["As", 0.8754, 0.375, 0.1383], ["As", 0.6246, 0.625, 0.1383], ["As", 0.8754, 0.875, 0.1383], ["Al", 0.9915, 0.0059, 0.0901], ["Ga", 0.2459, 0.2547, 0.0922], ["Al", 0.9913, 0.5074, 0.0909], ["Ga", 0.2437, 0.7564, 0.0911], ["Al", 0.5044, 0.9973, 0.091], ["Ga", 0.7536, 0.247, 0.0943], ["Al", 0.4948, 0.506, 0.0922], ["Ga", 0.744, 0.759, 0.0866], ["As", 0.1134, 0.3798, 0.0447], ["As", 0.3774, 0.1313, 0.0495], ["As", 0.1088, 0.876, 0.0433], ["As", 0.3787, 0.6411, 0.0449], ["As", 0.6173, 0.3648, 0.0526], ["As", 0.8715, 0.1372, 0.0429], ["As", 0.6137, 0.881, 0.0363], ["As", 0.8668, 0.6251, 0.0389], ["Al", 0.9685, 0.2884, 0.994], ["Ga", 0.2535, 0.002, 0.0078], ["Al", 0.0022, 0.7417, 0.9892], ["Ga", 0.2267, 0.5294, 0.0077], ["Al", 0.5136, 0.2375, 0.0013], ["Ga", 0.7141, 0.048, 0.9946], ["Al", 0.4502, 0.7754, 0.9816], ["Ga", 0.7401, 0.4678, 0.0029], ["O", 0.2842, 0.4641, 0.9529], ["O", 0.6726, 0.4598, 0.5849], ["O", 0.0832, 0.2703, 0.7269], ["O", 0.1514, 0.6504, 0.6353], ["Y", 0.0781, 0.8186, 0.6566], ["O", 0.9306, 0.9382, 0.4981], ["Hf", 0.6264, 0.086, 0.6487], ["O", 0.8848, 0.4187, 0.7411], ["O", 0.7274, 0.9902, 0.6038], ["O", 0.9116, 0.3779, 0.8537], ["Hf", 0.9084, 0.0473, 0.8062], ["O", 0.9005, 0.5133, 0.653], ["Y", 0.5492, 0.7615, 0.5361], ["O", 0.6712, 0.2283, 0.6116], ["O", 0.1061, 0.4748, 0.9036], ["O", 0.2691, 0.7995, 0.8976], ["O", 0.7596, 0.966, 0.7876], ["O", 0.1263, 0.6482, 0.9761], ["Y", 0.8493, 0.2546, 0.9078], ["Hf", 0.0082, 0.4031, 0.6913], ["O", 0.5947, 0.727, 0.6086], ["O", 0.6747, 0.3331, 0.8918], ["O", 0.1057, 0.1312, 0.4846], ["O", 0.5731, 0.2031, 0.703], ["O", 0.8136, 0.5937, 0.8811], ["Y", 0.2913, 0.1454, 0.8217], ["O", 0.5677, 0.5971, 0.8866], ["O", 0.2003, 0.003, 0.8661], ["Hf", 0.3178, 0.9892, 0.915], ["O", 0.9166, 0.7205, 0.7325], ["Y", 0.7653, 0.5773, 0.7144], ["O", 0.0334, 0.5554, 0.8078], ["Hf", 0.1324, 0.8431, 0.8554], ["O", 0.8435, 0.3658, 0.9741], ["O", 0.0972, 0.5336, 0.7256], ["Y", 0.7675, 0.019, 0.5303], ["O", 0.2291, 0.3266, 0.5111], ["O", 0.3418, 0.5606, 0.7649], ["O", 0.4405, 0.3809, 0.8786], ["O", 0.0999, 0.129, 0.7961], ["O", 0.1798, 0.7955, 0.7968], ["Hf", 0.2784, 0.3398, 0.6197], ["O", 0.029, 0.2547, 0.943], ["O", 0.4292, 0.3754, 0.5849], ["O", 0.6929, 0.5995, 0.7794], ["O", 0.0861, 0.0485, 0.6638], ["O", 0.0708, 0.695, 0.8847], ["Y", 0.5172, 0.5339, 0.6227], ["O", 0.4129, 0.626, 0.5624], ["Hf", 0.7913, 0.3782, 0.6241], ["Hf", 0.3221, 0.4743, 0.5262], ["Hf", 0.0649, 0.6751, 0.7597], ["O", 0.7605, 0.0714, 0.6889], ["O", 0.9696, 0.9031, 0.8486], ["Hf", 0.4284, 0.2945, 0.7121], ["O", 0.3995, 0.8305, 0.4894], ["O", 0.9163, 0.3414, 0.4884], ["Y", 0.5857, 0.9532, 0.8295], ["O", 0.7075, 0.1998, 0.509], ["Hf", 0.5243, 0.7831, 0.6704], ["O", 0.3641, 0.2888, 0.7722], ["O", 0.592, 0.1415, 0.9663], ["Hf", 0.1018, 0.0957, 0.7294], ["O", 0.8747, 0.0986, 0.8671], ["Hf", 0.2685, 0.7102, 0.5915], ["Hf", 0.3508, 0.4453, 0.8202], ["Y", 0.016, 0.3306, 0.7944], ["O", 0.2146, 0.3289, 0.8404], ["O", 0.6303, 0.5367, 0.9648], ["Hf", 0.5174, 0.6315, 0.7685], ["O", 0.3254, 0.585, 0.8637], ["Y", 0.6812, 0.4859, 0.844], ["O", 0.9089, 0.8063, 0.9484], ["Hf", 0.3089, 0.8746, 0.7566], ["Y", 0.0434, 0.2423, 0.5426], ["Y", 0.205, 0.3, 0.9184], ["Y", 0.5919, 0.3187, 0.5478], ["Hf", 0.4743, 0.4923, 0.9326], ["O", 0.5723, 0.9623, 0.5192], ["O", 0.7544, 0.7933, 0.5267], ["O", 0.1582, 0.7569, 0.5472], ["O", 0.8923, 0.2656, 0.6676], ["Y", 0.2672, 0.577, 0.6931], ["O", 0.5643, 0.6148, 0.703], ["O", 0.2584, 0.5966, 0.4904], ["O", 0.1586, 0.4175, 0.6572], ["O", 0.2187, 0.484, 0.5802], ["Y", 0.7641, 0.2594, 0.7226], ["O", 0.3556, 0.8987, 0.9746], ["Hf", 0.9767, 0.5427, 0.8679], ["O", 0.8693, 0.2033, 0.7799], ["O", 0.199, 0.1985, 0.596], ["O", 0.3568, 0.1601, 0.8928], ["O", 0.2224, 0.0868, 0.9577], ["O", 0.4698, 0.3285, 0.9591], ["O", 0.6097, 0.6391, 0.4838], ["O", 0.3886, 0.9857, 0.7953], ["O", 0.9808, 0.979, 0.7467], ["O", 0.5711, 0.1303, 0.8505], ["O", 0.389, 0.6788, 0.648], ["O", 0.386, 0.6542, 0.9438], ["Y", 0.0272, 0.5423, 0.5916], ["O", 0.7016, 0.7867, 0.6822], ["Hf", 0.4487, 0.7414, 0.883], ["O", 0.4849, 0.4299, 0.501], ["Y", 0.9828, 0.7597, 0.523], ["O", 0.2552, 0.0112, 0.7206], ["O", 0.9444, 0.7254, 0.592], ["O", 0.4457, 0.7928, 0.7316], ["O", 0.1815, 0.759, 0.7164], ["O", 0.9974, 0.5637, 0.5188], ["Y", 0.2671, 0.0493, 0.6395], ["Hf", 0.8619, 0.9402, 0.9038], ["Hf", 0.213, 0.6163, 0.9167], ["O", 0.9404, 0.367, 0.5861], ["O", 0.4975, 0.9625, 0.6541], ["O", 0.8094, 0.0622, 0.9459], ["O", 0.5546, 0.7839, 0.9394], ["O", 0.9258, 0.1073, 0.5658], ["O", 0.3359, 0.2124, 0.668], ["O", 0.5016, 0.7532, 0.8187], ["Hf", 0.5326, 0.2275, 0.9], ["O", 0.9049, 0.8958, 0.656], ["O", 0.4599, 0.9213, 0.8827], ["Y", 0.9087, 0.0834, 0.6337], ["O", 0.723, 0.866, 0.8828], ["Y", 0.7169, 0.696, 0.9296], ["O", 0.2426, 0.8701, 0.6208], ["Y", 0.7791, 0.7997, 0.6126], ["Y", 0.8175, 0.8946, 0.7222], ["O", 0.3987, 0.4335, 0.6725], ["O", 0.6978, 0.414, 0.68], ["O", 0.5201, 0.4722, 0.8027]]}, "structure_after_r2scan": {"lattice_angstrom": [[11.347, 0.0, 0.0], [0.0, 11.347, 0.0], [0.0, 0.0, 30.767]], "sites_fractional": [["Al", 0.0192, 0.0097, 0.4626], ["Ga", 0.2141, 0.2337, 0.4605], ["Al", 0.9755, 0.4706, 0.4714], ["Ga", 0.287, 0.7305, 0.4591], ["Al", 0.4788, 0.9536, 0.4719], ["Ga", 0.7865, 0.2561, 0.4611], ["Al", 0.5336, 0.5159, 0.4578], ["Ga", 0.7269, 0.7365, 0.4641], ["As", 0.1173, 0.3831, 0.4155], ["As", 0.377, 0.1184, 0.4259], ["As", 0.1369, 0.8618, 0.4212], ["As", 0.3947, 0.6134, 0.4076], ["As", 0.6438, 0.3704, 0.4164], ["As", 0.8845, 0.1165, 0.4132], ["As", 0.6236, 0.8787, 0.4167], ["As", 0.8761, 0.6223, 0.4222], ["Al", 0.0015, 0.2528, 0.3687], ["Ga", 0.2531, 0.9983, 0.3726], ["Al", 0.002, 0.7494, 0.3723], ["Ga", 0.2494, 0.4977, 0.3685], ["Al", 0.5007, 0.247, 0.3732], ["Ga", 0.7502, 0.0001, 0.369], ["Al", 0.5068, 0.7541, 0.3672], ["Ga", 0.7535, 0.5027, 0.3691], ["As", 0.1246, 0.125, 0.3227], ["As", 0.3754, 0.375, 0.3227], ["As", 0.1246, 0.625, 0.3227], ["As", 0.3754, 0.875, 0.3227], ["As", 0.6246, 0.125, 0.3227], ["As", 0.8754, 0.375, 0.3227], ["As", 0.6246, 0.625, 0.3227], ["As", 0.8754, 0.875, 0.3227], ["Al", 0.0, 0.0, 0.2766], ["Ga", 0.25, 0.25, 0.2766], ["Al", 0.0, 0.5, 0.2766], ["Ga", 0.25, 0.75, 0.2766], ["Al", 0.5, 0.0, 0.2766], ["Ga", 0.75, 0.25, 0.2766], ["Al", 0.5, 0.5, 0.2766], ["Ga", 0.75, 0.75, 0.2766], ["As", 0.1246, 0.375, 0.2305], ["As", 0.3754, 0.125, 0.2305], ["As", 0.1246, 0.875, 0.2305], ["As", 0.3754, 0.625, 0.2305], ["As", 0.6246, 0.375, 0.2305], ["As", 0.8754, 0.125, 0.2305], ["As", 0.6246, 0.875, 0.2305], ["As", 0.8754, 0.625, 0.2305], ["Al", 0.0, 0.25, 0.1844], ["Ga", 0.25, 0.0, 0.1844], ["Al", 0.0, 0.75, 0.1844], ["Ga", 0.25, 0.5, 0.1844], ["Al", 0.5, 0.25, 0.1844], ["Ga", 0.75, 0.0, 0.1844], ["Al", 0.5, 0.75, 0.1844], ["Ga", 0.75, 0.5, 0.1844], ["As", 0.1246, 0.125, 0.1383], ["As", 0.3754, 0.375, 0.1383], ["As", 0.1246, 0.625, 0.1383], ["As", 0.3754, 0.875, 0.1383], ["As", 0.6246, 0.125, 0.1383], ["As", 0.8754, 0.375, 0.1383], ["As", 0.6246, 0.625, 0.1383], ["As", 0.8754, 0.875, 0.1383], ["Al", 0.9924, 0.0045, 0.0898], ["Ga", 0.2462, 0.2539, 0.0928], ["Al", 0.9917, 0.5061, 0.0906], ["Ga", 0.2437, 0.756, 0.091], ["Al", 0.5045, 0.9965, 0.0909], ["Ga", 0.7531, 0.2469, 0.0943], ["Al", 0.4951, 0.5053, 0.0921], ["Ga", 0.7436, 0.7577, 0.0869], ["As", 0.1128, 0.3753, 0.0447], ["As", 0.3765, 0.1296, 0.0496], ["As", 0.1087, 0.8743, 0.042], ["As", 0.3775, 0.6391, 0.0444], ["As", 0.6154, 0.3623, 0.0521], ["As", 0.8697, 0.1347, 0.0426], ["As", 0.6126, 0.8773, 0.0359], ["As", 0.8651, 0.623, 0.0386], ["Al", 0.9673, 0.2844, 0.9944], ["Ga", 0.255, 0.0004, 0.007], ["Al", 0.0015, 0.7373, 0.989], ["Ga", 0.2262, 0.525, 0.008], ["Al", 0.5131, 0.2326, 0.0012], ["Ga", 0.7139, 0.043, 0.9942], ["Al", 0.4477, 0.7701, 0.9814], ["Ga", 0.7397, 0.4637, 0.0026], ["O", 0.2832, 0.4571, 0.9532], ["O", 0.6644, 0.4506, 0.584], ["O", 0.075, 0.2614, 0.7253], ["O", 0.1386, 0.649, 0.6374], ["Y", 0.0829, 0.819, 0.6635], ["O", 0.9278, 0.9325, 0.4978], ["Hf", 0.6213, 0.0753, 0.6471], ["O", 0.8751, 0.4083, 0.7402], ["O", 0.7251, 0.9794, 0.6032], ["O", 0.9062, 0.3661, 0.8536], ["Hf", 0.9056, 0.0389, 0.8053], ["O", 0.8893, 0.5038, 0.6529], ["Y", 0.5426, 0.7577, 0.5354], ["O", 0.6648, 0.2179, 0.6101], ["O", 0.1032, 0.4633, 0.9047], ["O", 0.2657, 0.7915, 0.8975], ["O", 0.7573, 0.956, 0.7866], ["O", 0.1248, 0.6429, 0.9759], ["Y", 0.8473, 0.2438, 0.9087], ["Hf", 0.999, 0.3938, 0.6903], ["O", 0.589, 0.7178, 0.6082], ["O", 0.6741, 0.3277, 0.8931], ["O", 0.1025, 0.126, 0.4845], ["O", 0.5647, 0.1918, 0.7003], ["O", 0.8117, 0.5833, 0.8818], ["Y", 0.2827, 0.1377, 0.8215], ["O", 0.5657, 0.5912, 0.8859], ["O", 0.1937, 0.9958, 0.8667], ["Hf", 0.3169, 0.982, 0.9139], ["O", 0.9176, 0.7121, 0.733], ["Y", 0.7581, 0.568, 0.7132], ["O", 0.0264, 0.5405, 0.8081], ["Hf", 0.1272, 0.8342, 0.8563], ["O", 0.8436, 0.3622, 0.9738], ["O", 0.0897, 0.5208, 0.7258], ["Y", 0.7625, 0.0111, 0.5296], ["O", 0.2213, 0.3255, 0.5117], ["O", 0.3363, 0.5495, 0.765], ["O", 0.4447, 0.3734, 0.8779], ["O", 0.0916, 0.1223, 0.7954], ["O", 0.1764, 0.7859, 0.7985], ["Hf", 0.2714, 0.3354, 0.6192], ["O", 0.0269, 0.2459, 0.9436], ["O", 0.4224, 0.3666, 0.5841], ["O", 0.6868, 0.5944, 0.7784], ["O", 0.0848, 0.0401, 0.663], ["O", 0.0681, 0.6826, 0.8835], ["Y", 0.5105, 0.5254, 0.6219], ["O", 0.4069, 0.6224, 0.5619], ["Hf", 0.7825, 0.3681, 0.623], ["Hf", 0.3163, 0.4731, 0.5257], ["Hf", 0.0622, 0.6617, 0.7612], ["O", 0.7545, 0.0596, 0.6878], ["O", 0.9647, 0.8927, 0.8471], ["Hf", 0.4218, 0.2842, 0.7108], ["O", 0.395, 0.8283, 0.4884], ["O", 0.9133, 0.3354, 0.4874], ["Y", 0.5857, 0.9459, 0.8298], ["O", 0.704, 0.194, 0.5086], ["Hf", 0.5189, 0.7727, 0.6695], ["O", 0.3602, 0.276, 0.7708], ["O", 0.5921, 0.1375, 0.9658], ["Hf", 0.0999, 0.0873, 0.729], ["O", 0.8748, 0.0902, 0.8662], ["Hf", 0.2582, 0.6999, 0.5923], ["Hf", 0.35, 0.4356, 0.8212], ["Y", 0.0033, 0.3243, 0.7927], ["O", 0.2177, 0.3191, 0.8418], ["O", 0.6275, 0.53, 0.9643], ["Hf", 0.5119, 0.621, 0.7675], ["O", 0.3228, 0.5744, 0.864], ["Y", 0.6778, 0.4774, 0.8448], ["O", 0.9089, 0.7994, 0.947], ["Hf", 0.3112, 0.8631, 0.7599], ["Y", 0.0351, 0.2372, 0.5415], ["Y", 0.2054, 0.288, 0.9205], ["Y", 0.5842, 0.3115, 0.5458], ["Hf", 0.4725, 0.4849, 0.9325], ["O", 0.5643, 0.9608, 0.5194], ["O", 0.7468, 0.791, 0.5248], ["O", 0.1468, 0.748, 0.5487], ["O", 0.8837, 0.2555, 0.6662], ["Y", 0.2586, 0.567, 0.693], ["O", 0.5559, 0.6023, 0.7018], ["O", 0.2532, 0.5941, 0.4896], ["O", 0.1448, 0.411, 0.6544], ["O", 0.2186, 0.4888, 0.5817], ["Y", 0.7557, 0.2476, 0.7215], ["O", 0.3536, 0.8942, 0.9737], ["Hf", 0.9736, 0.5291, 0.8689], ["O", 0.8605, 0.1935, 0.7786], ["O", 0.1944, 0.194, 0.594], ["O", 0.3608, 0.1499, 0.8903], ["O", 0.229, 0.0889, 0.9566], ["O", 0.4658, 0.3206, 0.9585], ["O", 0.6046, 0.6354, 0.4832], ["O", 0.389, 0.9801, 0.7963], ["O", 0.9768, 0.972, 0.7442], ["O", 0.5856, 0.12, 0.8532], ["O", 0.3814, 0.6696, 0.6481], ["O", 0.3838, 0.647, 0.9435], ["Y", 0.0187, 0.5364, 0.5916], ["O", 0.6974, 0.7725, 0.6825], ["Hf", 0.4449, 0.7334, 0.8828], ["O", 0.4776, 0.4271, 0.5001], ["Y", 0.9739, 0.7489, 0.5212], ["O", 0.2481, 0.9936, 0.7231], ["O", 0.9247, 0.7059, 0.587], ["O", 0.4457, 0.7867, 0.7312], ["O", 0.1833, 0.7432, 0.7193], ["O", 0.9968, 0.5532, 0.518], ["Y", 0.2615, 0.0447, 0.6351], ["Hf", 0.858, 0.9315, 0.9025], ["Hf", 0.2095, 0.6065, 0.9169], ["O", 0.9325, 0.3607, 0.5856], ["O", 0.4939, 0.9515, 0.6522], ["O", 0.8074, 0.0538, 0.9449], ["O", 0.5518, 0.7765, 0.9392], ["O", 0.9201, 0.101, 0.566], ["O", 0.3226, 0.2035, 0.6684], ["O", 0.4886, 0.7442, 0.8173], ["Hf", 0.5343, 0.2191, 0.9006], ["O", 0.9043, 0.8821, 0.6553], ["O", 0.4574, 0.9128, 0.8822], ["Y", 0.9043, 0.0713, 0.6334], ["O", 0.7193, 0.8561, 0.8819], ["Y", 0.7144, 0.6881, 0.9297], ["O", 0.2391, 0.8619, 0.6217], ["Y", 0.7741, 0.7886, 0.6124], ["Y", 0.8134, 0.883, 0.722], ["O", 0.3877, 0.4227, 0.6709], ["O", 0.6877, 0.4036, 0.6789], ["O", 0.5188, 0.4608, 0.8013]]}, "definitions": "The barrier for holes is the channel's valence edge less the insulator's, and that for electrons is the insulator's conduction edge less the channel's. By our own rule, the glass's valence edge passes over one filled level for every 20 anions, which in oxides usually puts it 0.2 to 0.7 eV under the highest, and with nitrogen can put it further. Its conduction edge passes over up to as many empty levels that are spread over fewer than ten atoms.", "run_times": ["r²SCAN and HSE06 on the channel's crystal in our DFT code (8 atoms): 41 s on 16 vCPUs (AMD EPYC).", "melt, quench and vibrations of the glass with PET-MAD, 6 runs (99 atoms): 831 to 927 s each on 4 vCPUs (Intel Xeon).", "r²SCAN relaxation of the glass in our DFT code, 6 runs (99 atoms): 112 to 301 s each on 16 vCPUs (AMD EPYC, Intel Xeon).", "levels of the glass in our DFT code, once with HSE06 and twice with dielectric-dependent PBE0, 6 runs (99 atoms): 342 to 863 s each on 16 vCPUs (AMD EPYC, Intel Xeon).", "melt and quench of the insulator on the channel with PET-MAD, 10 runs (221 atoms): 509 to 1,743 s each on 16 vCPUs (AMD EPYC, Intel Xeon).", "r²SCAN relaxation of the stack in our DFT code, 10 runs (221 atoms): 185 to 621 s each on 16 vCPUs (AMD EPYC, Intel Xeon)."]}